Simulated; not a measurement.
{"film": "amorphous In–Zn oxide (In:Zn = 1:2)", "defect": "an oxygen vacancy", "method": "Plane-wave PAW DFT in VASP 6.6.1, with the potentials In_d, Ga_d_GW, Zn, O and H, at 450 eV, in a periodic amorphous cell of about 72 metal atoms, made self-consistent at the one k-point (¼, ¼, ¼). Each run begins with a rough one in PBEsol, which in a charged cell gives a BRMIX warning, as it starts from neutral atoms. Every run is a single point at a structure that r²SCAN relaxed in our DFT code, in a cell that a learned potential had quenched. A defect's structure is a minimum from a search about one site. It needn't be the lowest there, nor its charge the stable one. The cell has one defect for about 100 O, and a uniform background cancels any charge. Its O are matched to the perfect film's by the least movement, which also names any vacant site, and a distance from the defect is from the nearest of that site and its H. r²SCAN and LAK are meta-GGAs, and HSE06 is a screened hybrid. A shift is a core electron's binding energy, as XPS sees it, less its element's mean in the perfect cell. An initial-state shift has no hole, and is that of the depth of r²SCAN's 1s level, for the metals too. A shift with the hole comes from the cost in total energy of taking an electron from one atom's O 1s, In 3d, Ga 2p or Zn 2p shell and out of the cell, while the valence electrons relax, without spin, and the atoms and the other core electrons are held. That cost less the 1s level's depth is set against its mean over eight O, or two atoms of that metal, drawn at random from the perfect cell, and the difference is added to the initial-state shift. A defect's cell is aligned with the perfect one on the levels of the half of the atoms that lie furthest from the defect. The atoms described are any hydroxyl's O, the nearest metal to any H on metal and, where electrons are trapped, the nearby metal or pair of metals whose spheres gain most s electrons in r²SCAN. Beside an H, those must also match the metals that hold the electrons in our DFT code. If that leaves no O or no metal, the most changed one is added, which is that within 4 Å whose 1s level the defect moves most, up or down. In, Ga and Zn count as bonded to O within 2.65, 2.35 and 2.5 Å, and to H within 2.45, 2.2 and 2.25, and H to O within 1.3.", "film's_making": "The film is modelled by 7 cubic, periodic and stoichiometric cells of 156 atoms, with no surface and no hydrogen of their own. A learned potential cooled each from a melt, at 10 K/ps from 1,900 to 700 K, at no pressure. 1 more of this film's cells was dropped for beginning to crystallise. r²SCAN relaxed the cells to zero pressure, though a cube keeps a shear stress of about 1 GPa, and aged them: it put a vacancy (neutral, and +2) or a proton at each O, or a hydride beside each metal atom, relaxed, undid that and relaxed again, and kept any form that was over 0.04 eV lower with no O–O or metal–metal bond. A wider search can still find lower ones. A sputtered or ALD film isn't made so, and its structure may differ.", "known_errors": "An initial-state shift can have the wrong sign beside a defect: in our first 450 or so defects, r²SCAN's hole added 0.4 to 1.0 eV at a hydroxyl, and took 0.3 to 1.0 eV from a metal with trapped electrons, 0.2 ± 0.1 from a hydride's metal and 0.1 ± 0.2 from an O beside a vacancy. Beside a charged defect that was alone, with no free carriers, the shifts would be roughly 0.2 eV higher for each positive charge and lower for each negative one, which can be 100% of them, and that isn't added. The few drawn atoms leave the zero of the shifts with a hole unsure by about 0.04 eV, or 8% of a shift of 0.5 eV. In five defects' cells, a cutoff of 600 eV or four k-points moved r²SCAN's shifts by at most 0.01 eV, or 2% of their mean size. Between gases, such shifts were within about 5% of those of PySCF with all electrons, though each metal had only two or three gases. No larger cell was tried, and no second code has repeated a film.", "lab_check": "Against hydroxyls' measured O 1s shifts in eight crystalline hydroxides and oxyhydroxides, r²SCAN's were 14% (0.16 eV) off on average, mostly too small, which passes our bar of 25%. LAK's and HSE06's were 12% off. In amorphous InGaZnO₄, ZnGa₂O₄ and ZnAl₂O₄, seven separations of O 1s from a metal's line, less the same in that metal's own oxide, were 92% (0.23 eV) off in r²SCAN, which misses that bar, though the sources themselves scatter by 0.1 to 0.3 eV. The shifts of metal–metal bonds in GaSe and InSe had the right sign and were 33% too small, but are too few for a test. No shift at a vacancy or a hydride was checked.", "series": "XPS shifts: oxygen vacancies in amorphous In–Zn oxide (In:Zn = 1:2)", "cell": {"name": "cell 3, site 136", "atoms_with_no_defect": "In24 Zn48 O84", "side_Å": 12.44, "film's_density_g/cm³": 6.17}, "charge": "+2", "metals_about_the_vacant_site_in_the_perfect_film": "In2Zn2", "atoms_within_4_Å_of_the_defect_or_described_below,_by_their_numbers_in_this_cell,_xyz_in_Å": "the vacant site: 0.00 0.00 0.00; O 93: 1.51 -0.88 1.33; In 16: 0.90 1.22 1.60; Zn 36: -0.09 0.64 -2.14; In 20: 0.45 -2.27 0.25; O 123: 0.78 2.37 -0.32; O 151: -1.25 1.65 1.80; O 82: -1.61 1.62 -1.54; Zn 67: -2.42 1.34 0.30; O 140: -1.56 -2.47 -0.33; O 103: -0.28 -1.13 -2.96; O 149: 1.79 0.74 -2.53; Zn 58: 2.59 1.93 -1.06; Zn 27: -3.10 -1.25 -0.67; O 81: -3.26 -0.25 1.00; O 95: 2.97 1.58 0.88; Zn 38: -0.68 3.35 -1.23; O 111: 1.02 -3.15 -1.52; Zn 46: 1.76 -1.49 -3.02; O 74: 3.48 -1.13 -1.08; O 83: 0.80 0.58 3.70; In 23: 3.85 -0.37 0.82", "atoms": [{"line": "O 1s of atom 93", "is": "the most changed O within 4 Å", "neighbours_(and_how_many_O_each_metal_has)": "In at 2.05 Å (4 O), In at 2.20 Å (6 O), In at 2.45 Å (6 O), In at 2.49 Å (6 O)", "from_the_defect_Å": 2.19, "in_the_perfect_film": "In at 2.13 Å (6 O), In at 2.17 Å (5 O), In at 2.27 Å (6 O), In at 2.27 Å (6 O)", "moved_from_there_Å": 0.48, "initial-state_shift_in_r²SCAN_eV": 0.51, "of_which_the_change_from_the_perfect_film_eV": 0.6, "shift_with_the_hole_eV": {"r²SCAN": 0.21, "LAK": 0.27, "HSE06": 0.28}}, {"line": "Zn 2p of atom 36", "is": "the most changed metal within 4 Å", "neighbours": "O at 1.90, 1.92 and 1.96 Å; nearest metal Zn at 2.91 Å", "from_the_defect_Å": 2.24, "in_the_perfect_film": "O at 1.97, 1.99, 1.99 and 2.00 Å; nearest metal Zn at 2.86 Å", "moved_from_there_Å": 0.28, "initial-state_shift_in_r²SCAN_eV": 0.91, "of_which_the_change_from_the_perfect_film_eV": 0.85, "shift_with_the_hole_eV": {"r²SCAN": 0.78, "LAK": 0.79, "HSE06": 0.85}}], "other_atoms_within_4_Å": {"columns": "the atom (and its neighbours), its distance from the defect in Å, its initial-state shift in r²SCAN, and the change in that from the perfect film, in eV", "rows": ["In 16 (6 O) 2.20 0.16 -0.05", "In 20 (4 O, was 5 O) 2.33 0.60 0.35", "O 123 (In2Zn2) 2.52 -0.09 -0.12", "O 151 (InZn3) 2.74 0.22 0.27", "O 82 (InZn3) 2.75 0.55 0.14", "Zn 67 (4 O) 2.78 0.12 0.12", "O 140 (In2Zn2) 2.94 0.62 0.41", "O 103 (InZn3) 3.18 0.09 0.16", "O 149 (InZn4) 3.18 -0.11 0.00", "Zn 58 (5 O, was 4 O) 3.40 -0.18 -0.09", "Zn 27 (4 O) 3.41 0.08 0.00", "O 81 (Zn4) 3.42 -0.21 -0.03", "O 95 (In2Zn2) 3.48 -0.15 -0.30", "Zn 38 (4 O) 3.63 -0.01 0.16", "O 111 (In2Zn2) 3.64 0.17 0.17", "Zn 46 (5 O) 3.80 -0.13 0.10", "O 74 (InZn2) 3.81 -0.24 0.07", "O 83 (In2Zn2) 3.83 0.44 -0.15", "In 23 (6 O) 3.95 -0.17 0.18"]}, "initial-state_shifts_in_r²SCAN_of_the_cell's_83_O": {"mean_change_from_the_perfect_film_of_the_12_within_4_Å_eV": 0.1, "greatest_eV": {"here": 0.62, "at_the_same_sites_in_the_perfect_film": 0.63}, "number_over_+0.8_eV": {"here": 0, "at_the_same_sites_in_the_perfect_film": 0}}, "rough_addition_to_the_shifts_beside_the_defect_if_it_were_alone,_with_no_background_or_free_carriers,_as_a_point_charge_in_the_film's_calculated_static_permittivity_eV": 0.38, "mean_seconds_for_one_hole_on_16_vCPUs,_with_the_last_two_starting_from_r²SCAN's_orbitals": {"the start in PBEsol": 232, "r²SCAN": 480, "LAK": 424, "HSE06": 2180}, "run_times": ["r²SCAN ground state, with core levels and field gradients, in VASP, 2 runs (155 to 156 atoms): 588 to 632 s each on 16 vCPUs (AMD EPYC).", "single points with a core hole in r²SCAN, then LAK, then HSE06, in VASP, 2 runs (155 atoms): 2,960 to 3,676 s each on 16 vCPUs (AMD EPYC).", "LAK ground state, with core levels and field gradients, in VASP (155 atoms): 827 s on 16 vCPUs (AMD EPYC).", "HSE06 ground state, with core levels and field gradients, in VASP (155 atoms): 2,486 s on 16 vCPUs (AMD EPYC)."]}